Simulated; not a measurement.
{"what": "The passage of one P atom through monolayer 1H-MoS₂ with no defect.", "series": ["Non-metal atoms through monolayer 1H-MoS₂ with no defect (the atom changes)", "P atoms through openings in monolayer 1H-MoS₂ (the opening changes)", "P atoms through sheets with no defect (the sheet changes)"], "method": "Plane-wave PAW DFT in VASP 6.6.1, with Gaussian smearing of 0.01 eV, and a correction of the energy for the cell's dipole. Structures, and every value that names no other method, are from r²SCAN+rVV10 on Γ alone, at its own lattice constant. Structures, paths and vibrations are on quicker settings (450 eV, coarser grids and softer datasets), and the values under energies are single points at 500 eV. At each minimum and top the next lower total moment was tried too. So was the next higher, if the free guest and the empty sheet have that much, if moments were opposed, or if the gap for turning a spin was under 1.2 eV. Where a low-lying state had two or more unpaired electrons on separate atoms, one start with those opposed was tried as well. The values of HSE06+D3(BJ), rev-vdW-DF2, RPBE+D3(0) are single points at those structures, from r²SCAN+rVV10's lowest spin state and any of another total within 0.4 eV, and not their own minima or saddles. D3 is added by the library dftd3, with no three-body term. Each value under energies includes the change that r²SCAN+rVV10 gave on a shifted 2×2 k-mesh. The periodic cell is neutral, with one guest, and the sheet free-standing, with no substrate or field. Spin is collinear, with no spin–orbit coupling. Energies are static, with no zero-point or thermal terms, except where they say so.", "search": "The learned potential PET-MAD-S 1.6 proposed the structures: it dropped the atom on up to ten spots of each face (or of one, where they're alike) and put it at 16 random places in the sheet, all within 2.4 Å of the cell's middle, and relaxed 11 ways through, of which 3 had their minima relaxed in DFT. The minima and tops given here were then relaxed in r²SCAN+rVV10, with every atom free and the cell fixed, by our own optimiser. A hop's images were roughly relaxed across it, each with a spring to its proposed place, and its saddle was then converged with no spring. A saddle's order was tested only in the guest's own vibrations. The atom was also dropped on any of the usual sites that those lacked in r²SCAN+rVV10 itself, and straight over the potential's best landing if that lay within the sheet and no other drop had reached it. The path is the lowest over all those hops, which may be joined through copies by symmetry. Hops that looked far lower than the highest weren't climbed. No path was tried on which the atom stays behind in place of one of the sheet's, or carries one away, so a lower route may exist.", "lab_check": "This kind missed its only measured barrier: r²SCAN+rVV10 gives 4.2 eV for H through flat graphene, four times the 1.0 eV that one lab infers for it (Sun et al., arXiv:1912.09220), perhaps of another process. H's binding to graphene is within 3% of a value inferred from its lifetime on graphite, and Si's bond in graphene's vacancy within 4% of its imaged length. Six of seven observed sites or moments are right. The exception is H on h-BN, which is seen on B in a thin film, and here rests unbonded. Nothing is checked for the chalcogenides, or for a barrier at a defect.", "known_errors": "The search can miss a lower path or minimum. Two random cases that were searched again, harder and from another seed, gave the same within 1 meV, which is too few to say how often. The cell's size is still untested for atoms. The other functionals are at the main one's lattice constant, so part of their spread is strain. In graphene and h-BN, RPBE gains about 0.8 eV for each Å by which the sheet's bonds lengthen in all, which can be most of a low barrier, and rev-vdW-DF2 a third of that. ", "definitions": "A minimum counts if the guest has pulled none of the sheet's atoms from its place, or else only where no other was found. A landing is the lowest such one that an atom dropped from that side relaxed into, which can lie within the sheet, or any lower one on the paths at over 2.1 Å from the middle on that side, if the way from there has the same top. A barrier is the path's top over that landing, so it leaves out the energy to get away again afterwards. The binding energy is the free atom's and the empty sheet's, less that of the deepest minimum that counts, which needn't lie on the path. A height is over the sheet's middle plane, as that lies about the atom.", "empty_sheet": {"cell": "Mo27S54", "lattice_constant_A": 3.176, "faces_are_alike": true, "widest_straight_channel_radius_to_the_nuclei_A": 1.83, "cell_moment_muB": 0, "gap_between_the_cells_levels_at_Γ_eV": {"r²SCAN+rVV10": 1.78, "HSE06+D3(BJ)": 2.17}}, "free_atom_moment_muB": {"r²SCAN+rVV10": 3.0, "HSE06+D3(BJ)": 3.0, "rev-vdW-DF2": 3.0, "RPBE+D3(0)": 3.0}, "outcome": "In r²SCAN+rVV10 the top lies 2.4 eV over the free atom, so a landed atom leaves the sheet more easily than it passes, unless leaving has as high a barrier, which wasn't calculated.", "energies": {"barrier_from_above_eV": {"r²SCAN+rVV10": 3.15, "HSE06+D3(BJ)": 2.34, "rev-vdW-DF2": 3.02, "RPBE+D3(0)": 3.27}, "binding_energy_eV": {"r²SCAN+rVV10": 0.79, "HSE06+D3(BJ)": 0.88, "rev-vdW-DF2": 0.95, "RPBE+D3(0)": 0.87}, "top_over_the_free_atom_eV": {"r²SCAN+rVV10": 2.36, "HSE06+D3(BJ)": 1.46, "rev-vdW-DF2": 2.07, "RPBE+D3(0)": 2.4}}, "agreement": {"barrier_from_above": "The 4 functionals span 0.93 eV (30% of r²SCAN+rVV10's value), and agree on the sign.", "binding_energy": "The 4 functionals span 0.16 eV (20% of r²SCAN+rVV10's value), and agree on the sign.", "top_over_the_free_atom": "The 4 functionals span 0.94 eV (40% of r²SCAN+rVV10's value), and agree on the sign."}, "the_guest's_vibrations_per_cm": {"about": "Harmonic, and negative where imaginary. The sheet is held still, so the top's lowest, which is taken as the one along the path, can be real. Those under about 100, or 200 for H, are within the noise.", "at_the_landing_from_above": [81, 107, 388], "at_the_top": [109, 536, 557]}, "what_zero_point_energy_would_add_to_the_barrier_eV": 0.03, "rates": {"about": "Passages a second of an atom at the upper landing, by harmonic transition-state theory with no tunnelling: the prefactor times exp(−barrier/kT). The prefactor has only the guest's own vibrations and zero-point energy, with the sheet held still and soft or imaginary modes taken as at least 50 cm⁻¹, so it's rough, by a factor of ten or more. It leaves out getting away on the far side, and the atom's leaving, pairing or etching the sheet by easier ways.", "at_25_C": {"log10_of_the_prefactor_per_s": 11.4, "log10_of_the_rate_per_s": {"r²SCAN+rVV10": -41.9, "HSE06+D3(BJ)": -28.2, "rev-vdW-DF2": -39.7, "RPBE+D3(0)": -43.9}, "spread_in_decades": 15.7}, "at_400_C": {"log10_of_the_prefactor_per_s": 11.5, "log10_of_the_rate_per_s": {"r²SCAN+rVV10": -12.1, "HSE06+D3(BJ)": -6.0, "rev-vdW-DF2": -11.1, "RPBE+D3(0)": -13.0}, "spread_in_decades": 7.0}}, "landing_from_above": {"height_A": 3.56, "nearest_neighbours_A": {"S": [2.0]}, "moment_in_the_guest's_paw_sphere_muB": 0.36, "guest_bader_charge_e": 0.38, "largest_move_of_a_sheet_atom_A": 0.04, "cell_moment_muB": {"r²SCAN+rVV10": 1.0, "HSE06+D3(BJ)": 1.0, "rev-vdW-DF2": 1.0, "RPBE+D3(0)": 1.0}, "gap_between_the_cells_levels_at_Γ_eV": {"r²SCAN+rVV10": 0.61, "HSE06+D3(BJ)": 1.11}}, "top_of_the_path": {"height_A": 0.01, "nearest_neighbours_A": {"Mo": [2.2, 2.2, 2.21]}, "moment_in_the_guest's_paw_sphere_muB": 0.0, "guest_bader_charge_e": 0.32, "largest_move_of_a_sheet_atom_A": 0.38, "cell_moment_muB": {"r²SCAN+rVV10": 1.0, "HSE06+D3(BJ)": 1.0, "rev-vdW-DF2": 1.0, "RPBE+D3(0)": 1.0}, "gap_between_the_cells_levels_at_Γ_eV": {"r²SCAN+rVV10": 0.13, "HSE06+D3(BJ)": 0.54}, "energy_of_deforming_the_sheet_alone_eV": 3.6}, "lower_minimum_with_an_atom_of_the_sheet_out_of_its_place": {"under_the_deepest_that_counts_on_the_quicker_settings_eV": 1.35, "height_A": 1.56, "from_the_axis_A": 1.77, "nearest_neighbours_A": {"S": [1.93], "Mo": [2.41, 2.42, 2.49]}, "sheet_bonds_opened": ["Mo–S from 2.41 to 3.98 Å", "Mo–S from 2.41 to 3.96 Å", "Mo–S from 2.41 to 3.96 Å"]}, "path": {"about": "From above to below, in r²SCAN+rVV10 on the quicker settings and the coarser mesh. Energies count from the landing from above, and the images' include the smearing's entropy. Images are only roughly relaxed, on springs, and can lie a few per cent over a saddle. Of two humps in a hop that mirror each other only one was climbed.", "steps": [{"minimum_eV": 0.0, "height_A": 3.56, "nearest_neighbours_A": {"S": [2.0]}}, {"hop": "a copy of another by symmetry", "top_eV": 3.01, "images_height_A": [3.56, 3.51, 3.39, 3.2, 3.04, 2.53, 2.0, 1.49, 0.88, 0.45], "images_eV": [0.0, 0.08, 0.34, 0.69, 1.26, 2.41, 2.17, 2.78, 3.01, 2.84], "images_cell_moment_muB": [1.0, 1.0, 1.0, 1.0, 1.0, 1.0, 1.0, 1.0, 1.0, 1.0], "its_dips_relaxed": [{"minimum_eV": 0.79, "height_A": 2.1, "nearest_neighbours_A": {"S": [1.99], "Mo": [2.59, 2.59]}}]}, {"minimum_eV": 2.84, "height_A": 0.45, "nearest_neighbours_A": {"S": [2.18, 2.27], "Mo": [2.24, 2.25, 2.3]}}, {"hop": "climbed", "top_eV": 3.05, "images_height_A": [0.45, 0.22, 0.01, -0.22, -0.45], "images_eV": [2.84, 2.92, 3.05, 2.92, 2.84], "images_cell_moment_muB": [1.0, 1.0, 1.0, 1.0, 1.0]}, {"minimum_eV": 2.84, "height_A": -0.45, "nearest_neighbours_A": {"S": [2.18, 2.27], "Mo": [2.24, 2.25, 2.3]}}, {"hop": "climbed", "top_eV": 3.01, "images_height_A": [-0.45, -0.88, -1.49, -2.0, -2.53, -3.04, -3.2, -3.39, -3.51, -3.56], "images_eV": [2.84, 3.01, 2.78, 2.17, 2.41, 1.26, 0.69, 0.34, 0.08, 0.0], "images_cell_moment_muB": [1.0, 1.0, 1.0, 1.0, 1.0, 1.0, 1.0, 1.0, 1.0, 1.0], "its_dips_relaxed": [{"minimum_eV": 0.79, "height_A": -2.1, "nearest_neighbours_A": {"S": [1.99], "Mo": [2.59, 2.59]}}]}, {"minimum_eV": 0.0, "height_A": -3.56, "nearest_neighbours_A": {"S": [2.0]}}], "higher_paths_tops_eV": [3.51, 3.54]}, "structures": {"about": "Cartesian positions in Å, from r²SCAN+rVV10, of the guest and then of 24 of the sheet's atoms about its way.", "cell": [[14.29, 8.25, 0.0], [-14.29, 8.25, 0.0], [0.0, 0.0, 17.0]], "empty": ["Mo 3.17 1.83 0.00", "Mo 0.00 1.83 0.00", "S 1.59 0.92 1.56", "S 1.59 0.92 -1.56", "S 0.00 3.67 1.56", "S 0.00 3.67 -1.56", "Mo -3.18 -3.67 0.00", "S -1.59 -4.58 1.56", "S -1.59 -4.58 -1.56", "Mo 0.00 -3.67 0.00", "S 1.59 -4.58 1.56", "S 1.59 -4.58 -1.56", "Mo -1.59 -0.92 0.00", "S 0.00 -1.83 1.56", "S 0.00 -1.83 -1.56", "Mo 3.18 -3.67 0.00", "Mo 1.59 -0.92 0.00", "S 3.18 -1.83 1.56", "S 3.18 -1.83 -1.56", "S -3.18 -1.83 1.56", "S -3.18 -1.83 -1.56", "Mo -3.18 1.83 0.00", "S -1.59 0.92 1.56", "S -1.59 0.92 -1.56"], "landing_from_above": ["P -0.06 -1.78 3.55", "Mo 3.17 1.84 0.00", "Mo 0.00 1.83 0.00", "S 1.59 0.92 1.56", "S 1.59 0.93 -1.57", "S 0.00 3.66 1.56", "S 0.00 3.67 -1.56", "Mo -3.17 -3.67 0.00", "S -1.58 -4.58 1.56", "S -1.60 -4.59 -1.58", "Mo -0.01 -3.70 -0.03", "S 1.58 -4.59 1.55", "S 1.60 -4.59 -1.57", "Mo -1.61 -0.90 0.01", "S 0.01 -1.84 1.56", "S -0.01 -1.83 -1.54", "Mo 3.17 -3.67 0.00", "Mo 1.61 -0.89 -0.02", "S 3.18 -1.83 1.56", "S 3.19 -1.84 -1.57", "S -3.18 -1.83 1.57", "S -3.18 -1.83 -1.56", "Mo -3.17 1.84 0.00", "S -1.59 0.92 1.57", "S -1.59 0.92 -1.56"], "top_of_the_path": ["P 0.00 -0.02 0.01", "Mo 3.21 1.85 0.00", "Mo 0.00 2.19 0.00", "S 1.64 0.95 1.56", "S 1.64 0.95 -1.55", "S 0.00 3.86 1.65", "S 0.00 3.85 -1.65", "Mo -3.27 -3.69 0.00", "S -1.62 -4.59 1.55", "S -1.62 -4.59 -1.55", "Mo 0.00 -3.73 0.00", "S 1.62 -4.59 1.55", "S 1.62 -4.59 -1.55", "Mo -1.93 -1.08 0.00", "S 0.00 -1.88 1.55", "S 0.00 -1.88 -1.54", "Mo 3.27 -3.69 0.00", "Mo 1.93 -1.08 0.00", "S 3.36 -1.93 1.65", "S 3.35 -1.93 -1.65", "S -3.36 -1.93 1.65", "S -3.35 -1.93 -1.65", "Mo -3.21 1.85 0.00", "S -1.64 0.95 1.56", "S -1.64 0.95 -1.55"]}, "run_times": ["r²SCAN+rVV10 relaxations of the perfect sheet's unit in VASP, at eight lattice constants (3 atoms): 1,317 s on 8 vCPUs (AMD EPYC).", "r²SCAN+rVV10 relaxation in VASP, with any trials of other spin states, 14 runs (81 to 82 atoms): 344 to 15,103 s each on 32 vCPUs (AMD EPYC, Intel Xeon).", "a search for resting places and paths, by the learned potential PET-MAD-S 1.6 (82 atoms): 1,649 s on 8 vCPUs (Intel Xeon).", "r²SCAN+rVV10 relaxation of one image across its path, in VASP, 33 runs (82 atoms): 2,690 to 15,880 s each on 16 vCPUs (AMD EPYC, Intel Xeon).", "r²SCAN+rVV10 search for a saddle in VASP, with the guest's vibrations and any trials of other spin states there, 5 runs (82 atoms): 2,760 to 8,416 s each on 32 vCPUs (AMD EPYC).", "single points in VASP, with any trials of other spin states, by r²SCAN+rVV10, rev-vdW-DF2, RPBE+D3(0), 3 runs (81 to 82 atoms): 3,382 to 14,035 s each on 16 vCPUs (AMD EPYC, Intel Xeon).", "single points in VASP, with any trials of other spin states, by r²SCAN+rVV10, HSE06+D3(BJ), 3 runs (81 to 82 atoms): 1,816 to 7,951 s each on 32 vCPUs (AMD EPYC, Intel Xeon).", "single points in VASP, with any trials of other spin states, by r²SCAN+rVV10 (81 atoms): 8,413 s on 16 vCPUs (AMD EPYC).", "the guest's vibrations by finite differences, in r²SCAN+rVV10, in VASP (82 atoms): 2,567 s on 16 vCPUs (AMD EPYC).", "single points in VASP, with any trials of other spin states, by r²SCAN+rVV10, rev-vdW-DF2, RPBE+D3(0) (1 atoms): 584 s on 8 vCPUs (AMD EPYC).", "single points in VASP, with any trials of other spin states, by r²SCAN+rVV10, HSE06+D3(BJ) (1 atoms): 415 s on 8 vCPUs (AMD EPYC).", "single points in VASP, with any trials of other spin states, by r²SCAN+rVV10 (1 atoms): 112 s on 8 vCPUs (AMD EPYC)."]}